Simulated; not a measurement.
{"formula": "TeSe2", "space_group": "P1", "property": "infrared spectrum", "method": {"name": "r²SCAN+rVV10, from the harmonic vibrations at Γ and the Born charges, with the response to a field in r²SCAN", "program": "dft", "known_error": "In our tests of r²SCAN on 200 measured infrared and Raman lines of 41 crystals, half of the frequencies were within 1.6% and nine in ten within 7%, soft ones worst, but no intensity was compared with a measurement."}, "notes": ["By symmetry, the optical modes are 15A, seen in both Raman and infrared spectra.", "Only a few kinds of bond are examined in naming a mode's motion, so it may also stretch others.", "The lines are at their harmonic, transverse frequencies. Stability away from Γ wasn't calculated. Intensities are areas, averaged over directions and for a mole of the formula as it's written. A relative one has the largest as 100. Only the main shares of the kinetic energy are given.", "The values leave out spin–orbit coupling.", "The remaining notes are on the crystal's structure and ground state.", "Without spin–orbit coupling, a narrow gap in r²SCAN+rVV10 of a compound of Sb, Te, Hg or Tl can be too wide as well as too narrow."], "structure": {"cell": {"a": 4.347, "b": 5.297, "c": 7.586, "alpha": 90.43, "beta": 90.72, "gamma": 90.34}, "sites": [["Te", "1a", 0, 0, 0], ["Te", "1a", 0.4134, 0.6482, 0.1375], ["Se", "1a", 0.3912, 0.3296, 0.8771], ["Se", "1a", 0.5907, 0.9794, 0.5094], ["Se", "1a", 0.9226, 0.6515, 0.6199], ["Se", "1a", 0.9254, 0.3112, 0.4011]], "relaxed_in": "r²SCAN+rVV10", "starting_structure": "a calculated one from the Alexandria database"}, "values": {"infrared_active_lines": 15, "strongest_line_cm-1": 99, "its_intensity_km_per_mol": 68.8, "total_intensity_km_per_mol": 300, "highest_polar_longitudinal_frequency_cm-1": 222, "lines": [{"frequency_cm-1": 43, "symmetry": "A", "relative_intensity": 4, "raman_active": true, "kinetic_energy": "Se 67%, Te 33%"}, {"frequency_cm-1": 51, "symmetry": "A", "relative_intensity": 4, "raman_active": true, "kinetic_energy": "Se 63%, Te 37%"}, {"frequency_cm-1": 57, "symmetry": "A", "relative_intensity": 3, "raman_active": true, "kinetic_energy": "Se 69%, Te 31%"}, {"frequency_cm-1": 79, "symmetry": "A", "relative_intensity": 2, "raman_active": true, "kinetic_energy": "Se 50%, Te 50%"}, {"frequency_cm-1": 99, "symmetry": "A", "relative_intensity": 100, "raman_active": true, "kinetic_energy": "Se 58%, Te 42%"}, {"frequency_cm-1": 108, "symmetry": "A", "relative_intensity": 75, "raman_active": true, "kinetic_energy": "Te 77%, Se 23%"}, {"frequency_cm-1": 114, "symmetry": "A", "relative_intensity": 62, "raman_active": true, "kinetic_energy": "Se 71%, Te 29%"}, {"frequency_cm-1": 131, "symmetry": "A", "relative_intensity": 44, "raman_active": true, "kinetic_energy": "Se 93%"}, {"frequency_cm-1": 133, "symmetry": "A", "relative_intensity": 35, "raman_active": true, "kinetic_energy": "Se 99%"}, {"frequency_cm-1": 159, "symmetry": "A", "relative_intensity": 4, "raman_active": true, "kinetic_energy": "Te 84%, Se 16%"}, {"frequency_cm-1": 179, "symmetry": "A", "relative_intensity": 61, "raman_active": true, "kinetic_energy": "Se 71%, Te 29%"}, {"frequency_cm-1": 180, "symmetry": "A", "relative_intensity": 5, "raman_active": true, "kinetic_energy": "Se 88%", "motion": "stretches Se–Se"}, {"frequency_cm-1": 191, "symmetry": "A", "relative_intensity": 25, "raman_active": true, "kinetic_energy": "Se 69%, Te 31%"}, {"frequency_cm-1": 193, "symmetry": "A", "relative_intensity": 5, "raman_active": true, "kinetic_energy": "Se 99%", "motion": "stretches Se–Se"}, {"frequency_cm-1": 222, "symmetry": "A", "relative_intensity": 5, "raman_active": true, "kinetic_energy": "Se 97%", "motion": "stretches Se–Se"}]}, "ground_state": {"method": "r²SCAN+rVV10", "program": "dft", "energy_above_hull_meV_per_atom": 21, "magnetic_order": "none"}, "notes_on_the_results": {"notes": ["The Born charges, as means over directions and each element's atoms, are 0.73 for Te and −0.37 for Se. A line's dipole needn't follow from the mean Born charges, since their principal values run from −2.37 to 4.20 for Te and from −2.50 to 1.62 for Se.", "The remaining notes are on the crystal's structure and ground state.", "The crystal lies 21 meV per atom above another structure of this formula, one from the Materials Project in space group C2."]}, "run_times": {"this_property": ["r²SCAN+rVV10 finite-difference Γ-point phonons with their ground state (6 atoms, 224 k-points): 5.7 min on 16 vCPUs (Intel Xeon).", "r²SCAN DFPT permittivity and Born charges with their ground state (6 atoms, 224 k-points, 630-point k-mesh for the density and further k-points of its own for the field's response): 2.1 min on 16 vCPUs (Intel Xeon).", "Together these used 2.1 vCPU-hours."]}}